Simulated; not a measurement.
{"series": "Ta in place of Si at the grain boundaries of WSi2 (C11b)", "what_changes": "the boundary", "about": "These values are gathered from the members' own records, and the series may have further members that aren't given here. A pair of members is compared in the methods that have both. The methods disagree on it if two put it in opposite orders, each by more than any stated margin, and it's otherwise too close to tell if one is within that margin. Signs are counted likewise. A percentage is null where the mean size is within the margin. Agreement between methods doesn't show that they're right.", "quantities": [{"quantity": "segregation energy, in eV: the guest's lowest form at the boundary less its lowest in the bulk, so negative where it's bound", "methods_and_checks": [{"for": ["(211) twin boundary", "(114)[1-10] symmetric tilt boundary"], "about": "r²SCAN relaxations, from a learned potential's search, with the other methods as single points on those structures, scaled to their own lattices. They're at 0 K, with one guest in a small periodic cell. A guest is kept to its named sort of site, in the bulk too, though it may prefer another. In our tests on 6 cases in conducting compounds, twice the area moved the lowest segregation energy by 0.03 eV on average (3% of the mean size, and at most 0.05 eV), and the change in the work of separation by 0.02 eV on average (2% of the mean size, and at most 0.03 eV). Harder searches on other potentials found a form over 0.05 eV lower, in the bulk or at the boundary, in 1 of 20 random cases, and on the faces in 1 of 20. The wider cells were of NiAl, RuAl and TiN, the searches were in those, ZrN and TaN, and neither had a silicide or an antisite. The perfect crystal's energy, from which a segregation energy counts, is corrected to a cell of 432 sites, by a method's own change there, or else by that of r²SCAN (or RPBE, for RPBE+D4). In MoSi2 and WSi2 a defect's energy can converge slowly with the cell's size. So a weak binding's sign may differ at a lower coverage. Too few measurements could be compared to pass or fail our segregation energies in conducting compounds. Against the only one, a loosely measured free energy in NiAl, r²SCAN bound the guest too strongly, by 438% of the measured size."}, {"for": ["(112)[1-10] symmetric tilt boundary"], "about": "r²SCAN relaxations, from a learned potential's search, with the other methods as single points on those structures, scaled to their own lattices. They're at 0 K, with one guest in a small periodic cell. A guest is kept to its named sort of site, in the bulk too, though it may prefer another. In our tests on 6 cases in conducting compounds, twice the area moved the lowest segregation energy by 0.03 eV on average (3% of the mean size, and at most 0.05 eV), and the change in the work of separation by 0.02 eV on average (2% of the mean size, and at most 0.03 eV). Harder searches on other potentials found a form over 0.05 eV lower, in the bulk or at the boundary, in 1 of 20 random cases, and on the faces in 1 of 20. The wider cells were of NiAl, RuAl and TiN, the searches were in those, ZrN and TaN, and neither had a silicide or an antisite. In MoSi2 and WSi2 a defect's energy can converge slowly with the cell's size. So a weak binding's sign may differ at a lower coverage. For Si sites at this twin the two cells' errors mostly cancel, so the perfect crystal's usual cell is kept. Too few measurements could be compared to pass or fail our segregation energies in conducting compounds. Against the only one, a loosely measured free energy in NiAl, r²SCAN bound the guest too strongly, by 438% of the measured size."}], "members": [{"member": "(211) twin boundary", "r²SCAN": -3.1, "PBEsol": -2.99, "RPBE": -2.86}, {"member": "(112)[1-10] symmetric tilt boundary", "r²SCAN": -2.39, "PBEsol": -2.44, "RPBE": -2.29}, {"member": "(114)[1-10] symmetric tilt boundary", "r²SCAN": -2.12, "PBEsol": -2.05, "RPBE": -1.96}], "agreement": {"margin": 0.05, "all methods": {"on_each_member's_sign": {"agree": 3, "disagree": 0}, "on_each_pair's_order": {"agree": 3, "disagree": 0}}, "PBEsol against r²SCAN": {"on_each_member's_sign": {"agree": 3, "disagree": 0}, "on_each_pair's_order": {"agree": 3, "disagree": 0}, "mean_difference": 0.0433, "mean_absolute_difference_as_percent_of_the_mean_size": 3.0, "mean_absolute_difference_in_changes_between_members_as_percent_of_their_mean_size": 16.3}, "RPBE against r²SCAN": {"on_each_member's_sign": {"agree": 3, "disagree": 0}, "on_each_pair's_order": {"agree": 3, "disagree": 0}, "mean_difference": 0.167, "mean_absolute_difference_as_percent_of_the_mean_size": 6.6, "mean_absolute_difference_in_changes_between_members_as_percent_of_their_mean_size": 14.3}}}, {"quantity": "change in the ideal work of separation, in eV for each guest, when the boundary is parted into two free faces, with the guest in its lowest form on or just under either face", "methods_and_checks": ["r²SCAN relaxations, from a learned potential's search, with the other methods as single points on those structures, scaled to their own lattices. They're at 0 K, with one guest in a small periodic cell. A guest is kept to its named sort of site, in the bulk too, though it may prefer another. In our tests on 6 cases in conducting compounds, twice the area moved the lowest segregation energy by 0.03 eV on average (3% of the mean size, and at most 0.05 eV), and the change in the work of separation by 0.02 eV on average (2% of the mean size, and at most 0.03 eV). Harder searches on other potentials found a form over 0.05 eV lower, in the bulk or at the boundary, in 1 of 20 random cases, and on the faces in 1 of 20. The wider cells were of NiAl, RuAl and TiN, the searches were in those, ZrN and TaN, and neither had a silicide or an antisite. Too few measurements could be compared to pass or fail our changes to cohesion in conducting compounds. r²SCAN had the right sign for 0 of 2 guests that mechanical tests find to strengthen NiAl's boundaries, or for 2 of 2 with the guest left where the cut finds it. No other compound was checked."], "members": [{"member": "(211) twin boundary", "r²SCAN": 0.7, "PBEsol": 0.62, "RPBE": 0.59}, {"member": "(112)[1-10] symmetric tilt boundary", "r²SCAN": 0.41, "PBEsol": 0.52, "RPBE": 0.49}, {"member": "(114)[1-10] symmetric tilt boundary", "r²SCAN": -0.36, "PBEsol": -0.24, "RPBE": -0.17}], "agreement": {"margin": 0.05, "all methods": {"on_each_member's_sign": {"agree": 3, "disagree": 0}, "on_each_pair's_order": {"agree": 3, "disagree": 0}}, "PBEsol against r²SCAN": {"on_each_member's_sign": {"agree": 3, "disagree": 0}, "on_each_pair's_order": {"agree": 3, "disagree": 0}, "mean_difference": 0.05, "mean_absolute_difference_as_percent_of_the_mean_size": 21.1, "mean_absolute_difference_in_changes_between_members_as_percent_of_their_mean_size": 18.9}, "RPBE against r²SCAN": {"on_each_member's_sign": {"agree": 3, "disagree": 0}, "on_each_pair's_order": {"agree": 3, "disagree": 0}, "mean_difference": 0.0533, "mean_absolute_difference_as_percent_of_the_mean_size": 25.9, "mean_absolute_difference_in_changes_between_members_as_percent_of_their_mean_size": 28.3}}}]}